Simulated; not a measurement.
{"title": "A matched pair for the selective deposition of As-doped Si: AsH₃, with no inhibitor, on H-terminated Si(110) and on SiO₂", "precursor": "AsH₃ [arsine]", "series": ["Selective deposition: AsH₃ [arsine], with no inhibitor, on two surfaces. The first is each member in turn, and the second is amorphous SiO₂ with 4.1 OH per nm²", "Selective deposition: each precursor, with no inhibitor, on two surfaces. The first is Si(110), with one H on each top Si atom, and the second is amorphous SiO₂ with 4.1 OH per nm²"], "method": "Plane-wave PAW DFT, on periodic slabs. Learned potentials quenched any glass and proposed the poses and paths, and r²SCAN+rVV10 refined the lowest, so it gives the structures, bond lengths and charges. The other functionals' energies are single points on those structures, with hybrids only where the slab has a gap. A lower pose or path may exist, and only a few sorts of first reaction were searched.", "known_errors": "Such calculations failed our test of whether they predict a measured selectivity. A kinetic rule, which we fixed beforehand, turned their energies into a call of growth on one surface, on the other, or with no selectivity. It was right for 22 of 50 published cases (44%), where always saying “no selectivity” is right for 25. Of the 25 selective cases it got 6 and had 3 backwards, and it called 9 of the other 25 selective. Where all the functionals agreed it was right for 19 of 38. On 24 further cases it got 11, as does that same guess. This tests the slabs, the energies and that rule together, and says nothing of any one energy's accuracy. The simpler comparisons of rates that are given here weren't tested themselves, and neither they nor the methods' agreement should be read as a forecast of whether or where a film grows. Each surface is one small, ideal patch, which is taken to stay as it is. A rate is that of the most reactive site that was found, however scarce, so a face with few such sites can seem as reactive as one with many. Steps, grain boundaries, dirt, later reactions, the precursor's decomposition in the gas and the growth of nuclei are left out, so a ratio of first steps' rates isn't a film's selectivity. This method's transition states missed our check against measurements: r²SCAN+rVV10 put 18 of 19, mostly of small molecules on silicon and metals, lower against the gas than experiments do, and was off by 0.38 eV on average (76% of their mean size, or 3.7 decades in a rate at 250 °C), and rev-vdW-DF2 by 0.30 eV (59%). A second check judged r²SCAN+rVV10's mean errors by pass marks that we fixed beforehand. Its measurements are mostly of small molecules, and its desorptions mostly of weakly bound ones, near 200 K. The 55 free-energy barriers to desorption from metals were 22% off, mostly too high, which passes, but is no better than guessing one value for all (rev-vdW-DF2 was 30% off, mostly too low, and misses). Without Au and Ag r²SCAN+rVV10's error is 32%, which would miss. The 31 on bare oxides and graphite were 18% off, which passes (rev-vdW-DF2 was 29% off, and misses). The 20 prefactors of desorption were 1.5 decades off, mostly too high, which only just passes, but is no better than guessing one value for all. The 16 free-energy barriers to a first reaction on metals were 26% off, mostly too low, which misses (rev-vdW-DF2 was 26% off, mostly too low, and misses). The 14 free-energy barriers to a layer's decomposition on metals were 51% off, mostly too high, which misses, and is no better than guessing one value for all (rev-vdW-DF2 was 50% off, and misses). The worst was four times too high, in a perfect layer that left its fragments no free site, and 3 more layers gave no value. The 10 chances that a precursor reacts at a collision were 4.2 decades off, too high in 8, which misses, and is no better than guessing one value for all (rev-vdW-DF2 was 4.0 decades off, too high in 8, and misses). About half of those references are our estimates from the dose that saturates a face, whereas the calculation is for its best site. The 12 chances that H₂ or CH₄ reacts at a collision with a metal were 1.6 decades off, too high in 12, which passes (rev-vdW-DF2 was 1.0 decades off, too high in 10, and passes). The 43 full layers' densities were 27% off, which misses. On metals the outcome was right for 42 of 43 molecules that react on heating, and 18 of 27 that leave whole, which misses. Another 5 of its slowest cases hadn't ended. No rate was checked for a precursor of Mo, Ru or Hf, on a native oxide, or for any precursor on a layer. The SiO₂ slab isn't in its lowest form. The values here count from the slab as it was prepared, unless they say otherwise.", "definitions": "Energies are electronic ones, in eV, with no zero-point term. A binding energy, a top and a reaction energy count from the surface and the molecule apart, and are negative where they lie lower. A reaction's top is its highest saddle, or what stands in for one, and its products may lie higher still. Its barrier is that top above the whole molecule's bound state, as it's given. No barrier was searched between that state and the gas or a path's start, so the desorption barrier is taken as the binding's size. A reaction's values are those of the site where its path was followed, and its product may lie lower at another. A table of the fastest reaction's rates takes each method's own fastest at each temperature. A star marks what is bound to the surface, and ·H a molecule or ligand that has taken up a hydrogen.", "rates": {"about": "Rates are by transition-state theory, from each named method's energies on r²SCAN+rVV10's structures, with a value for each temperature. The spread is the range of the methods' logarithms. rev-vdW-DF2 and optB88-vdW are close kin, so their agreement shows little. Gases are ideal, with their translation, rigid rotation, symmetry number and spin. Calculated vibrations are r²SCAN+rVV10's harmonic ones, of the whole molecule and of the surface's light atoms that it engages. A small imaginary one counts as real, and any under 50 cm⁻¹ is raised to that. Estimated vibrations come from a rule of ours, which turns a gas's rigid motions into soft vibrations and is fitted to calculated ones, so their prefactors are only typical ones. On 919 calculated states, most of them outside that fit, it misses the free energy's thermal part by 12% on average (about 13-fold in a rate at 280 °C), and by far more with bulky ligands, so it's shifted to match a like calculated state where there is one. Every site is taken to cover 0.2 nm², to match the calculated one, to ignore its neighbours and to trap each molecule that strikes it while it's empty. Desorption follows from that by detailed balance. “At once” marks a constant over kT/h, about 10¹³ s⁻¹, where this theory fails and no spread is given. A reaction's rate is how fast an unreacted site is converted for good, if that were its only reaction. A product can fall back until its by-product leaves, or until a further step uses it up, which is assumed to take a second. Only the time that a site spends unreacted is counted, so a rate can exceed that step's. The rate includes the wait for a molecule, so it can't exceed the collisions, and methods that all reach that limit may still differ on the barrier. Tunnelling, other conformers and a weakly bound molecule's free gliding are left out, so the spread isn't the whole error. These are single steps on an ideal face, and not rates of growth.", "celsius": [400, 500, 600], "pressures_Pa": {"precursor": 10}}, "surfaces": {"H-terminated Si(110)": {"is": "Si(110), with one H on each top Si atom", "slab's_band_edges_from_the_vacuum_eV": {"r²SCAN+rVV10": {"highest_filled": -5.3, "lowest_empty": -3.23}, "HSE06-D3(BJ)": {"highest_filled": -5.52, "lowest_empty": -3.02}}}, "SiO₂": {"is": "amorphous SiO₂ with 4.1 OH per nm²", "note": "This is one patch of 1.5 nm² of one glass, whose sites differ from each other and from other patches'. It has strained small rings, and hollows about 5 Å deep.", "slab's_band_edges_from_the_vacuum_eV": {"r²SCAN+rVV10": {"highest_filled": -8.15, "lowest_empty": -1.93}, "HSE06-D3(BJ)": {"highest_filled": -9.09, "lowest_empty": -1.75}}}}, "precursor_on_the_clean_surfaces": {"H-terminated Si(110)": {"cell": "1.25 nm², 84 atoms before the gas, 2×2 k-points and 510 eV", "whole_molecule": {"held_by": "no bond or hydrogen bond, going by distances", "shortest_distances_Å": {"its As to the face's H": 3.02}, "binding_energy_eV": {"r²SCAN+rVV10": -0.15, "rev-vdW-DF2": -0.15, "optB88-vdW": -0.21, "HSE06-D3(BJ)": -0.23, "ωB97M-V": -0.19, "spread": "0.08 eV (53%)"}, "vibrations": "calculated", "desorption": {"log10_rate_constant_per_second": {"r²SCAN+rVV10": ["at once", "at once", "at once"], "rev-vdW-DF2": ["at once", "at once", "at once"], "optB88-vdW": [13.1, 13.2, 13.2], "HSE06-D3(BJ)": [12.9, 13.0, 13.1], "ωB97M-V": ["at once", "at once", "at once"]}}}, "fastest_reaction_by_r²SCAN+rVV10_at_500_C": {"equation": "Si–H* + AsH₃ → Si–AsH₂* + H₂", "sort": "exchange of its H with the face's Si–H", "lengths_at_its_top_Å": {"Si–H, parting": 1.83, "As–H, parting": 1.82, "H–H, forming": 0.94, "As–Si, forming": 2.84}, "barrier_eV": {"r²SCAN+rVV10": 2.07, "rev-vdW-DF2": 1.93, "optB88-vdW": 1.99, "HSE06-D3(BJ)": 2.09, "ωB97M-V": 2.46, "spread": "0.53 eV (26%)"}, "top_eV": {"r²SCAN+rVV10": 1.92, "rev-vdW-DF2": 1.77, "optB88-vdW": 1.78, "HSE06-D3(BJ)": 1.86, "ωB97M-V": 2.28, "spread": "0.51 eV (27%)"}, "reaction_energy_with_the_by_product_in_the_gas_eV": {"r²SCAN+rVV10": -0.36, "rev-vdW-DF2": -0.38, "optB88-vdW": -0.41, "HSE06-D3(BJ)": -0.49, "ωB97M-V": -0.32, "spread": "0.17 eV (47%)"}, "desorption_barrier_of_the_by_product_eV": {"r²SCAN+rVV10": 0.04, "rev-vdW-DF2": 0.05, "optB88-vdW": 0.06, "HSE06-D3(BJ)": 0.06, "ωB97M-V": 0.05, "spread": "0.02 eV"}, "vibrations": "calculated", "log10_prefactor_per_second_at_500_C": 11.7}, "log10_rate_of_the_fastest_reaction_per_site_per_second": {"r²SCAN+rVV10": [-12.5, -10.6, -9.1], "rev-vdW-DF2": [-11.4, -9.6, -8.3], "optB88-vdW": [-11.5, -9.7, -8.3], "HSE06-D3(BJ)": [-12.0, -10.2, -8.7], "ωB97M-V": [-14.4, -12.9, -11.1], "spread": [3.0, 3.3, 2.8]}, "other_reactions": [{"equation": "AsH₃ → AsH₂* + H*, opening one of the face's Si–Si bonds", "r²SCAN+rVV10": {"top_eV": 2.02, "reaction_energy_eV": 0.12}, "notes_on_the_results": {"doubts": ["At 500 °C its product mostly falls back."]}}]}, "SiO₂": {"cell": "1.45 nm², 101 atoms before the gas, 1×1 k-points and 540 eV", "whole_molecule": {"held_by": "1 hydrogen bond between its As and the face's H", "shortest_distances_Å": {"its As to the face's H": 2.42}, "bader_charge_of_the_bound_molecule_e": 0.06, "binding_energy_eV": {"r²SCAN+rVV10": -0.42, "rev-vdW-DF2": -0.4, "optB88-vdW": -0.5, "HSE06-D3(BJ)": -0.53, "ωB97M-V": -0.43, "spread": "0.13 eV (31%)"}, "vibrations": "calculated", "desorption": {"log10_prefactor_per_second_at_500_C": 14.2, "log10_rate_constant_per_second": {"r²SCAN+rVV10": [12.3, 12.6, 12.7], "rev-vdW-DF2": [12.5, 12.7, 12.9], "optB88-vdW": [11.8, 12.1, 12.3], "HSE06-D3(BJ)": [11.5, 11.8, 12.1], "ωB97M-V": [12.3, 12.6, 12.7], "spread": [1.0, 0.9, 0.8]}}}, "fastest_reaction_by_r²SCAN+rVV10_at_500_C": {"equation": "O–H* + AsH₃ → O–AsH₂* + H₂", "sort": "exchange of its H with the face's O–H", "lengths_at_its_top_Å": {"O–H, parting": 1.68, "As–H, parting": 1.89, "H–H, forming": 0.82, "As–O, forming": 2.27}, "barrier_eV": {"r²SCAN+rVV10": 2.7, "rev-vdW-DF2": 2.47, "optB88-vdW": 2.46, "HSE06-D3(BJ)": 2.79, "ωB97M-V": 2.77, "spread": "0.33 eV (12%)"}, "top_eV": {"r²SCAN+rVV10": 2.28, "rev-vdW-DF2": 2.07, "optB88-vdW": 1.96, "HSE06-D3(BJ)": 2.26, "ωB97M-V": 2.34, "spread": "0.38 eV (17%)"}, "reaction_energy_with_the_by_product_in_the_gas_eV": {"r²SCAN+rVV10": 0.31, "rev-vdW-DF2": 0.24, "optB88-vdW": 0.11, "HSE06-D3(BJ)": 0.31, "ωB97M-V": 0.28, "spread": "0.20 eV (65%)"}, "desorption_barrier_of_the_by_product_eV": {"r²SCAN+rVV10": 0.09, "rev-vdW-DF2": 0.08, "optB88-vdW": 0.1, "HSE06-D3(BJ)": 0.11, "ωB97M-V": 0.09, "spread": "0.03 eV"}, "vibrations": "calculated and estimated", "log10_prefactor_per_second_at_500_C": 12.1}, "log10_rate_of_the_fastest_reaction_per_site_per_second": {"r²SCAN+rVV10": [-16.2, -13.8, -12.0], "rev-vdW-DF2": [-14.6, -12.5, -10.8], "optB88-vdW": [-13.8, -11.8, -10.2], "HSE06-D3(BJ)": [-16.0, -13.7, -11.9], "ωB97M-V": [-16.7, -14.3, -12.4], "spread": [2.9, 2.5, 2.2]}, "other_reactions": [{"equation": "AsH₃ → AsH₂* + H*, with the H going to the face's O, opening one of the face's Si–O bonds", "r²SCAN+rVV10": {"top_eV": 1.81, "reaction_energy_eV": 0.62}, "notes_on_the_results": {"doubts": ["At 500 °C its product mostly falls back."]}}]}}, "comparison": {"about": "These are calculated steps on ideal slabs, and no forecast of whether or where a film grows, even where the methods agree. A rule that we built on such steps called 22 of 50 published cases of selective deposition rightly (44%), where always saying “no selectivity” gets 25. What follows comes from the same states as the rates above. The precursor's uptake is how often an empty site gains it for at least a second. Where the bound molecule stays that long, every collision is assumed to count, less any that a calculated saddle before that state turns back. Otherwise it's the collisions times the chance of its likeliest reaction that leaves its central atom there. It has a range where a product can fall back or carry that atom off, or where the whole molecule, if it ignored its neighbours, would fill most sites but leaves within a second, as the further step that uses that state up takes a second or no time. Where r²SCAN+rVV10 has a by-product leave within that second, its calculated exit is the further step, and gives no range.", "log10_of_the_precursor's_uptake_on_H-terminated Si(110)_over_that_on_SiO₂": {"r²SCAN+rVV10": ["-0.2 to 3.7", "-0.2 to 3.2", "-0.1 to 2.9"], "rev-vdW-DF2": ["0.4 to 3.2", "0.4 to 2.8", "0.4 to 2.5"], "optB88-vdW": ["0.4 to 2.3", "0.4 to 2.1", "0.4 to 1.9"], "HSE06-D3(BJ)": ["-0.6 to 4.0", "-0.5 to 3.5", "-0.4 to 3.1"], "ωB97M-V": ["-1.0 to 2.3", "-1.5 to 1.4", "-1.3 to 1.2"], "spread": [1.7, 2.1, 1.9]}, "at_500_C": "By r²SCAN+rVV10, on H-terminated Si(110) the precursor is taken up by reacting (Si–H* + AsH₃ → Si–AsH₂* + H₂), at under 10^-10 s⁻¹. On H-terminated Si(110) every H is taken to stay, but some may leave as H₂ at this temperature, and the uptake at the freed atoms, which is left out, could be far faster and so overturn any lead of the other face's. On SiO₂ the precursor is taken up by reacting (O–H* + AsH₃ → O–AsH₂* + H₂), at under 10^-10 s⁻¹. Its calculated uptake is left undecided between the two by all 5 methods. It's under 10^-4 s⁻¹ on both by all 5 methods."}, "run_times": {"about": "Measured hours of all the calculations that this pair draws on, most of which other records share. A card is a GPU.", "programs": ["dft", "dft", "PET-MAD-S 1.6.0", "simple-dftd3 1.7"], "r²SCAN+rVV10": {"core_hours": 91.95}, "rev-vdW-DF2": {"core_hours": 5.06}, "optB88-vdW": {"core_hours": 4.01}, "HSE06-D3(BJ)": {"core_hours": 18.71}, "ωB97M-V": {"core_hours": 158.29, "card_hours": 0.01}, "searches, and other runs": {"core_hours": 91.72, "card_hours": 0.09}}}